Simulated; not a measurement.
{"formula": "Zr3Pd3Sb4", "space_group": "I-43d", "property": "spin–orbit splittings at the band edges", "method": {"name": "r²SCAN with spin–orbit coupling", "program": "dft", "known_error": "In our tests on 11 semiconductors with no atom heavier than tellurium, r²SCAN's split-off energies were typically 5% under the measured ones (in Carrier and Wei, arXiv:cond-mat/0403409), while its gaps are usually too narrow, and its spin splittings have had only one test against measurement (Sakano et al., arXiv:1205.3005)."}, "notes": ["The bands, and so the gap, were made self-consistent with spin–orbit coupling, with no atom moved.", "Coordinates of k are in the reciprocal axes of the conventional cell."], "caution": "The crystal's structure or ground state is in some doubt; see the notes after the results.", "structure": {"cell": {"a": 9.419}, "sites": [["Zr", "12a", 0.375, 0, 0.25], ["Pd", "12b", 0.875, 0, 0.25], ["Sb", "16c", 0.089, 0.089, 0.089]], "relaxed_in": "r²SCAN", "starting_structure": "a calculated one from the Alexandria database"}, "values": {"r²SCAN_gap_without_the_coupling_eV": 0.69, "r²SCAN_gap_with_the_coupling_eV": 0.62, "valence_top_at": "near k = (0.47, 0.01, 0.01)", "conduction_bottom_at": "Γ", "valence_spin_splitting_meV": 1, "conduction_spin_splitting_meV": 0}, "ground_state": {"method": "r²SCAN", "program": "dft", "energy_above_hull_meV_per_atom": 58, "magnetic_order": "none"}, "notes_on_the_results": {"notes": ["Without the coupling, neither edge is a threefold level that lies clear of the other bands, so no split-off energy is given.", "Spins at the valence edge: the band's two branches lie within 1 meV of each other. The edge is a valley away from the k-points at which time reversal makes them meet, so it has no linear coefficient. Of such points the band comes nearest to the edge at N, 124 meV lower, near which its branches part by 2αk, with α of 0.20 eV Å along [1 1 0] and next to nothing across it.", "Spins at the conduction edge: the band's two branches lie within 1 meV of each other. At Γ the level is fourfold, or nearly, so no one linear coefficient describes it.", "The remaining notes are on the crystal's structure and ground state.", "Without spin–orbit coupling, a narrow gap in r²SCAN of a compound of Sb, Te, Hg or Tl can be too wide as well as too narrow."]}, "run_times": {"this_property": ["r²SCAN+SOC single point with band energies (20 atoms, 32 k-points, with a search for the band edges over many further k-points): 2.4 min on 16 vCPUs (Intel Xeon)."]}}